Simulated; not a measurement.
{"property": "migration barrier of a dopant or an impurity", "host": "SnO2", "host_structure": "rutile", "guest": "B", "defect": "interstitial B", "charge": 3, "unpaired_electrons": 0, "choice_of_charge": "A rough first look in r²SCAN tried the charges +3, +1 and −1, and set aside +1 and −1, for which it had no lowest form that held its carriers. This one was taken as the only one left. It needn't be the stable one at a given Fermi level.", "definition": "The highest point of the lowest path that was found on which the guest can travel without end in at least one direction, counted from the defect's lowest form (a form is a relaxed local minimum), at a fixed charge and spin. As for diffusion in equilibrium, the path needn't pass through that form, though a guest that starts there has to get out of it first. The guest may take a host atom's site while that atom stays beside it (within 3.3 Å for the lowest form, unless the path has a lower one, and about 4.7 Å on the way, or 0.3 Å more in the larger cell). It leaves out the energy to form the defect, and any trapping at others.", "method": "Plane-wave PAW DFT in our DFT code, on the host's r²SCAN lattice, with the supercell fixed and all atoms free. Forms were relaxed from many starts and joined by climbing-image elastic bands, in r²SCAN at 420 eV, in 72 sites with one mean-value k-point. The search then went on from its low forms and hops in 270 sites with one mean-value k-point. In all it took 72 relaxations and 47 bands in r²SCAN. r²SCAN's barrier is from single points on the deciding structures, at 520 eV with 2×2×2 k-points. HSE06's adds to each of those the change from r²SCAN to HSE06 in the 72-site cell, where both relaxed the forms and the bands. HSE06 had no search of its own. The barrier has no spin polarisation. Single points at 420 eV, with the searches' k-points, then tested the lowest form and the highest saddle against r²SCAN's triplet and, if that lay under 2.5 eV above, against a start with opposite spins. Warnings about magnetism can come from those. A charged cell has a uniform background, and no correction, which would nearly cancel in a barrier. There is no zero-point, thermal, spin–orbit or added dispersion term.", "known_errors": "Against measured barriers of interstitials, r²SCAN missed 13 in covalent semiconductors, mostly silicon, by 0.11 eV on average (at worst 0.75 too low); 5 of H, Li and He in TiO₂, SnO₂ and In₂O₃ by 0.42 eV on average (at worst 1.15 too low); and 10 loosely measured ones, most in nitrides, by 0.43 eV on average (at worst 1.15 too low). HSE06 did about as well. None was of a halogen or in HfO₂, ZrO₂ or Al₂O₃, and a measured barrier can include trapping or be along a harder direction. The search can miss a lower form or path. A second one, with other random starts and twice the effort, moved 3 of 97 barriers by over 0.1 eV. VASP, on the same structures, came within 0.02 eV of 18 r²SCAN barriers of closed-shell defects in hosts with a gap, on average, and 0.11 at worst.", "migration_barrier_eV": {"r2SCAN": 0.98, "HSE06": 1.02}, "r2SCAN_barrier_is_for_travel": "along [0 0 1]", "directions": {"about": "These are r²SCAN's as relaxed, and those by extent count from form A. Directions and planes are in the conventional cell, and stand for their equivalents, which together may span more dimensions than one path does. All but the lowest had a lighter search, and so are upper bounds.", "r2SCAN_barriers_by_extent_of_travel_eV": {"along [0 0 1]": 0.98, "in all three dimensions": 2.32}}, "path": {"about": "Structures and energies here are r²SCAN's as relaxed, before the final single points, and energies count from form A. A letter stands for all of a form's copies by symmetry, and a hop may be taken either way. Up to five of the lowest forms are listed, with those on the path. Other atoms than those named may lie well off their sites.", "forms": {"A": {"r2SCAN_energy_eV": 0.0, "is": "B between the sites. Nearest to the guest are 4 O at 1.50 Å."}, "B": {"r2SCAN_energy_eV": 0.84, "is": "B between the sites. Nearest to the guest are 4 O at 1.47 to 1.53 Å."}, "C": {"r2SCAN_energy_eV": 1.26, "is": "B between the sites, with a displaced Sn atom 3.1 Å from it. Nearest to the guest are 3 O at 1.38 to 1.41 Å."}}, "hops": [{"hop": 1, "between": ["A", "A"], "largest_moves": "B by 1.6 Å", "r2SCAN_energies_along_it_eV": [0.0, 0.58, 0.98, 0.98, 0.64, 0.0], "is_the_highest": true}], "a_sequence_of_hops_that_repeats": [1], "at_the_highest_saddle": "Nearest to the guest are 3 O at 1.43 to 1.44 Å and 1 O at 1.92 Å."}, "r2SCAN_as_relaxed_by_sites_in_the_supercell_eV": {"72": 0.97, "270": 0.98, "72, for the larger cell's form and saddle": 0.97}, "structures": {"about": "The cells are the host's r²SCAN ones. The atoms are those within 4.5 Å of the guest, in Å from it, as r²SCAN relaxed them. The saddle needn't lie beside the lowest form.", "space_group": "P4_2/mnm (136)", "conventional_cell_ang": [[4.76, 0.0, 0.0], [0.0, 4.76, 0.0], [0.0, 0.0, 3.2]], "supercell_ang": [[14.28, 0.0, 0.0], [0.0, 14.28, 0.0], [0.0, 0.0, 16.002]], "lowest_form": ["B 0.00 0.00 0.00", "O 0.72 1.11 -0.71", "O -0.72 -1.11 -0.71", "O -1.11 0.72 0.71", "O 1.11 -0.72 0.71", "Sn 0.00 2.57 0.88", "Sn 0.00 -2.57 0.87", "Sn -2.57 0.00 -0.88", "Sn 2.57 0.00 -0.87", "O -1.52 0.93 -2.39", "O 1.52 -0.93 -2.39", "O -0.93 -1.52 2.39", "O 0.94 1.52 2.39", "Sn -0.07 2.38 -2.44", "Sn -2.38 -0.07 2.44", "Sn 0.07 -2.39 -2.44", "Sn 2.39 0.07 2.44", "O -0.92 3.25 -0.78", "O -3.25 -0.92 0.78", "O 0.92 -3.25 -0.78", "O 3.26 0.92 0.78", "O -3.85 1.50 -0.79", "O -1.50 -3.85 0.79", "O 1.50 3.85 0.79", "O 3.85 -1.50 -0.79", "O -0.99 3.29 2.44", "O 3.29 0.99 -2.44", "O -3.29 -0.99 -2.44", "O 0.99 -3.29 2.44", "O 0.88 1.43 -3.97", "O -1.43 0.88 3.97", "O -0.88 -1.43 -3.97", "O 1.43 -0.88 3.97"], "highest_saddle": ["B 0.00 0.00 0.00", "O -0.26 -1.39 0.17", "O 1.15 0.82 0.18", "O -0.82 0.53 -1.06", "O -0.96 0.56 1.56", "Sn -2.40 -0.36 0.25", "O 1.97 -1.24 -1.39", "Sn 0.47 2.25 -1.46", "Sn 0.42 2.18 1.85", "O 1.99 -1.24 1.79", "Sn 2.99 -0.37 0.20", "O -0.40 3.04 0.19", "Sn 0.54 -2.71 -1.45", "Sn 0.54 -2.69 1.85", "O -2.82 -1.26 -1.45", "O 1.33 1.16 -2.95", "O -0.42 -1.70 -2.97", "Sn -1.93 -0.34 -3.06", "O -2.84 -1.30 1.89", "O -3.46 1.26 0.19", "O 1.33 1.15 3.36", "O -0.41 -1.70 3.37", "O 1.37 -3.56 0.20", "Sn -1.88 -0.28 3.41", "O 3.72 0.69 -1.38", "Sn 2.86 -0.27 -3.00", "O 3.73 0.69 1.77", "O 1.98 3.54 -1.38", "O -0.52 3.00 -3.02", "O 1.95 3.50 1.77", "O -1.00 -4.05 -1.38", "Sn 2.86 -0.27 3.40"]}, "warnings_in_any_run_including_those_set_aside": {"cutoff_below_recommended": "The cutoff of 420 eV is below the recommended 500 eV.", "lost_moment": "An atom or the cell lost its initial magnetic moment.", "neb_end_point": "The first end point is at least 0.812 eV higher than another geometry on the same side of the energy maximum, so the barrier from this end point is underestimated."}, "run_times": ["a first look at one charge, with several r²SCAN relaxations side by side, in our DFT code (73 atoms): 192 s on 16 vCPUs (AMD EPYC).", "a stretch of the search, which is many r²SCAN relaxations and elastic bands, in our DFT code, 2 runs (73 to 271 atoms): 3,379 to 3,893 s each on 16 vCPUs (AMD EPYC).", "r²SCAN single point, in our DFT code, 2 runs (73 atoms): 16 s each on 16 vCPUs (AMD EPYC).", "r²SCAN single point, at the higher cutoff and on the finer mesh, in our DFT code, 2 runs (271 atoms): 375 to 424 s each on 16 vCPUs (AMD EPYC).", "relaxations in r²SCAN and then in HSE06, in our DFT code (73 atoms): 84 s on 16 vCPUs (AMD EPYC).", "elastic bands in r²SCAN and then in HSE06, with their ends' relaxations, in our DFT code (73 atoms): 277 s on 16 vCPUs (AMD EPYC).", "HSE06 single point, in our DFT code (73 atoms): 63 s on 16 vCPUs (AMD EPYC).", "r²SCAN single points that test a closed shell against spin-polarised states, in our DFT code, 3 runs (73 to 271 atoms): 38 to 629 s each on 16 vCPUs (AMD EPYC)."]}